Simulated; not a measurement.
{"formula": "SnON", "space_group": "C2/m", "property": "relaxed structure and formation energy", "method": {"name": "r²SCAN+rVV10", "program": "dft", "known_error": "On layered crystals in our tests, it missed measured formation enthalpies by 0.08 eV per atom and volumes by 1.9% on average. Its competing phases and elements may have used any of our builds. Put on one zero, their energies agreed within 0.13 meV per atom in nine of ten, but about one magnetic run in fifty ended in another state."}, "notes": ["The values with spin–orbit coupling rest on a further run, with no atom moved. All the others leave it out.", "The hull is built from a list of measured and predicted phases of these elements, in the same method. Most of those were relaxed by a learned potential and then loosely by DFT, which in a few left the potential's cell as it was.", "The formation energy is relative to grey Sn, O₂ molecules and N₂ molecules.", "Our list of phases has no other structure of this formula, so none was compared.", "The gap in r²SCAN+rVV10 is typically 20 to 30% too narrow, by our tests."], "caution": "Some of these results are doubtful; see the notes after them.", "values": {"formation_energy_eV_per_atom": -0.845, "energy_above_hull_meV_per_atom": 148, "cohesive_energy_eV_per_atom": 4.55, "band_gap_eV": 2.44, "gap_is_direct": false, "least_direct_gap_eV": 2.76, "density_g_per_cm3": 4.42, "volume_Å3_per_atom": 18.64, "magnetic_order": "none", "formation_energy_with_spin_orbit_eV_per_atom": -0.837, "band_gap_with_spin_orbit_eV": 2.43, "least_direct_gap_with_spin_orbit_eV": 2.76, "dimensions_of_bonding": 2, "is_polar": false, "nearest_neighbours_Å": {"N–N": 1.1, "Sn–O": 2.13}, "neighbours": {"Sn": "4 O (1 at 2.13, 1 at 2.17 and 2 at 2.41 Å) [SnO₄, all to one side, with angles of 73, 78, 97 and 141°]", "O": "4 Sn (1 at 2.13, 1 at 2.17 and 2 at 2.41 Å)", "N": "1 N at 1.10 Å"}, "shortest_distances_of_other_pairs_Å": {"Sn–Sn": 3.33}, "lowest_mixture_of_other_formulas": [{"formula": "SnO2", "space_group": "P4_2/mnm", "share_of_atoms": 0.5, "formation_energy_eV_per_atom": -1.953, "structure_is_from": "the Materials Project"}, {"formula": "N2", "space_group": "P4_2/mnm", "share_of_atoms": 0.333, "formation_energy_eV_per_atom": -0.047, "structure_is_from": "the Materials Project"}, {"formula": "Sn", "share_of_atoms": 0.167}], "energy_above_that_mixture_meV_per_atom": 148}, "structure": {"cell": {"a": 5.148, "b": 4.528, "c": 9.76, "beta": 100.51}, "sites": [["Sn", "4i", 0.3683, 0, 0.1439], ["O", "4i", 0.2516, 0, 0.923], ["N", "4i", 0.0489, 0, 0.5548]], "relaxed_in": "r²SCAN+rVV10", "before_relaxation": {"source": "a calculated one from the Alexandria database", "space_group": "C2/m", "cell": {"a": 5.452, "b": 4.581, "c": 10.907, "beta": 94.72}, "sites": [["Sn", "4i", 0.1999, 0, 0.1271], ["O", "4i", 0.1997, 0, 0.9289], ["N", "4i", 0.0517, 0, 0.5462]]}}, "notes_on_the_results": {"notes": ["DFT reaches this structure both by itself and after a learned potential has taken the relaxation's first steps. No distortion of lower symmetry was looked for, except any that an order of spins or orbitals brings, so the crystal may be unstable against one.", "The crystal's relaxation moved far from the starting structure.", "Through its 4 O, Sn shares edges with 3 Sn, and corners with 6 Sn (Sn–O–Sn 97 to 141°). That count leaves out N.", "The strongest bonds, judged by their lengths, form layers and separate N₂ groups, and the shortest contact between those is N–N at 3.37 Å. That joins two of one kind of part, and not parts of different kinds.", "No moments survive from a start with parallel spins.", "The band gap is indirect, from a point near k = (0, 0.67, 0.5) to a point near k = (0.41, 0.41, −0.64). The least direct gap lies at a point near k = (0.78, 0, −0.4). Here k is in the reciprocal axes of the conventional cell."]}, "run_times": {"relaxation_and_ground_state": ["The learned potential PET-MAD, first guess at the structure, which DFT may not use (6 atoms): 19 s on 4 vCPUs (Intel Xeon).", "r²SCAN+rVV10 single point, 3 runs (6 atoms): from 5 s (64 k-points) to 11 s (100 k-points, spin-polarised) on 4 vCPUs (AMD EPYC), summing to 26 s.", "r²SCAN+rVV10 relaxation, 4 runs (6 atoms): from 13 s (98 k-points, 5 steps) to 27 s (64 k-points, 15 steps) on 4 vCPUs (AMD EPYC), summing to 74 s.", "r²SCAN+rVV10 relaxation (6 atoms, 384 k-points, 2 steps): 8 s on 16 vCPUs (AMD EPYC).", "r²SCAN+rVV10 single point with band energies, 3 runs (6 atoms, 98 k-points): from 7 s (bands at 51 k-points) to 10 s (bands at 147 k-points) on 4 vCPUs (AMD EPYC), summing to 25 s.", "r²SCAN+rVV10+SOC single point with band energies (6 atoms, 64 k-points, bands at 14 k-points): 5 s on 16 vCPUs (AMD EPYC).", "Together these used 13 vCPU-minutes."]}}